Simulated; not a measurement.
{"formula": "Ni2GaSe2S", "space_group": "Cc", "property": "magnetic ground state among collinear orders", "method": {"name": "r²SCAN", "program": "dft", "known_error": "On metals of V to Ni other than oxides and halides in our tests, it told rightly whether a magnet has a net moment or is an antiferromagnet in 82 of 96, made strong magnets' net moments 14% too large on average, and gave moments to 13 of 22 that have no magnetic order. Its competing phases and elements may have used any of our builds. Put on one zero, their energies agreed within 0.13 meV per atom in nine of ten, but about one magnetic run in fifty ended in another state."}, "notes": ["The moments are spins alone, and a site's is that within a sphere whose radius is about 0.4 of its atom's shortest bond.", "A label such as Ni1 counts that element's sites, in the structure's order.", "Plain r²SCAN's moments in the antiferromagnetic metals that we tested were about right where the measured ones are large, but 1 to 2 μB too high where those are about 2 μB or less. Plain r²SCAN also gives moments, small or large, to many metals that have no magnetic order."], "caution": "Some of these results are doubtful; see the notes after them.", "values": {"magnetic_order": "antiferromagnetic", "kind_of_order_is_decided_in_this_method": true, "net_moment_μB_per_formula_unit": 0.0, "site_moments_μB": {"Ni1": [1.04, -1.04], "Ni2": [1.05, -1.05], "Se1": [0.04, -0.04]}, "list_of_orders": [{"order": "the ground state's order (spins opposed in none of the Ni1–Ni2 pairs at 3.26 Å, all of the Ni1–Ni1 pairs at 3.55 Å and all of the Ni2–Ni2 pairs at 3.83 Å)", "energy_meV_per_magnetic_atom": -23}, {"order": "spins opposed in none of the Ni1–Ni2 pairs at 3.26 Å, none of the Ni1–Ni1 pairs at 3.55 Å and all of the Ni2–Ni2 pairs at 3.83 Å", "energy_meV_per_magnetic_atom": -10.2}, {"order": "parallel spins", "energy_meV_per_magnetic_atom": 0}, {"order": "spins opposed in all of the Ni1–Ni2 pairs at 3.26 Å, none of the Ni1–Ni1 pairs at 3.55 Å and all of the Ni2–Ni2 pairs at 3.83 Å", "energy_meV_per_magnetic_atom": 13.5}]}, "structure": {"cell": {"a": 6.968, "b": 11.283, "c": 6.484, "beta": 112.04}, "sites": [["Ni", "4a", 0, 0.0624, 0], ["Ni", "4a", 0.0167, 0.2248, 0.5195], ["Ga", "4a", 0.0077, 0.4118, 0.0106], ["Se", "4a", 0.3703, 0.0926, 0.1054], ["Se", "4a", 0.375, 0.2628, 0.623], ["S", "4a", 0.3606, 0.4187, 0.1262]], "relaxed_in": "r²SCAN", "starting_structure": "a calculated one from the Open Quantum Materials Database"}, "ground_state": {"method": "r²SCAN", "program": "dft", "energy_above_hull_meV_per_atom": 71}, "notes_on_the_results": {"notes": ["By their coarse meshes of k-points, the list's energies can be several meV off.", "Spins are parallel out to 3.24 Å, and opposed in all of the Ni1–Ni1 pairs at 3.54 Å and in all of the Ni1–Ni2 pairs at 3.65 Å. The spins form alternating (001) layers, 3.0 Å apart.", "This is the lowest state found from 13 collinear starts. The list's distances and energies, per Ni, are from rougher runs with fewer k-points, on the structure relaxed from parallel spins. With the two compared states relaxed and with the full k-points, this state lies 26 meV per Ni below parallel spins. The list leaves out further states, from 0.0 up.", "The ground state's bands, in r²SCAN, touch or overlap only slightly, and that functional can close a real gap."]}}